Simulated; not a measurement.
{"formula": "NaAg2LuF8", "space_group": "I422", "property": "magnetic ground state among collinear orders", "method": {"name": "r²SCAN", "program": "dft", "known_error": "On insulators without a U in our tests, it told rightly whether a magnet has a net moment or is an antiferromagnet in 124 of 135, missed measured ordered moments by 0.4 μB on average, and gave an order to 9 of 22 that really have none. Its competing phases and elements may have used any of our builds. Put on one zero, their energies agreed within 0.13 meV per atom in nine of ten, but about one magnetic run in fifty ended in another state."}, "notes": ["The moments are spins alone, and a site's is that within a sphere whose radius is about 0.4 of its atom's shortest bond."], "caution": "Some of these results are doubtful; see the notes after them.", "structure": {"cell": {"a": 5.436, "c": 10.759}, "sites": [["Na", "2a", 0, 0, 0], ["Ag", "4d", 0, 0.5, 0.25], ["Lu", "2b", 0, 0, 0.5], ["F", "16k", 0.1832, 0.2908, 0.6147]], "relaxed_in": "r²SCAN", "starting_structure": "a calculated one, made by putting other elements into a structure from the Materials Project or the Crystallography Open Database and relaxing it with the learned potential PET-OMat"}, "values": {"magnetic_order": "antiferromagnetic", "kind_of_order_is_decided_in_this_method": true, "net_moment_μB_per_formula_unit": 0.0, "site_moments_μB": {"Ag": [0.58, -0.58], "F": [0.09, -0.09]}, "list_of_orders": [{"order": "the ground state's order (spins opposed in none of the Ag–Ag pairs at 3.84 Å and all at 5.38 Å)", "energy_meV_per_magnetic_atom": -5.5}, {"order": "spins opposed in all of the Ag–Ag pairs at 3.84 Å and none at 5.38 Å", "energy_meV_per_magnetic_atom": -4.5}, {"order": "spins opposed in half of the Ag–Ag pairs at 3.84 Å and all at 5.38 Å", "energy_meV_per_magnetic_atom": -2.3}, {"order": "spins opposed in half of the Ag–Ag pairs at 3.84 Å and half at 5.38 Å", "energy_meV_per_magnetic_atom": -2.3}, {"order": "parallel spins", "energy_meV_per_magnetic_atom": 0}]}, "ground_state": {"method": "r²SCAN", "program": "dft", "energy_above_hull_meV_per_atom": 1}, "notes_on_the_results": {"notes": ["By their coarse meshes of k-points, the list's energies can be several meV off.", "Spins are parallel out to 3.84 Å, and opposed in all of the Ag–Ag pairs at 5.38 Å and in none at 5.44 Å. The spins form alternating (001) layers, 5.4 Å apart.", "This is the lowest state found from eight collinear starts. The list's distances and energies, per Ag, are from rougher runs with fewer k-points, on the structure relaxed from parallel spins. With the full k-points, and relaxed only where that promised a gain, this state lies 5.5 meV per Ag below parallel spins. Relaxing this order promised next to no gain, so its structure is the one to which the parallel start relaxed. The list leaves out further states, from −2.2 up.", "Without a U, the gap in r²SCAN of a compound with moments on an open d shell can be several times too narrow."]}}